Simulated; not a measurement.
{"series": "recombinative desorption, as the face changes (reaction: Br* + H* → HBr(g); crystal: Si; cover of the other sites: none; site's atoms: Si and Ge)", "what_changes": "the face", "about": "These values are gathered from the members' own records, and the series may have further members that aren't given here. A pair of members is compared in the methods that have both. The methods disagree on it if two put it in opposite orders, each by more than any stated margin, and it's otherwise too close to tell if one is within that margin. Signs are counted likewise. A percentage is null where the mean size is within the margin. Agreement between methods doesn't show that they're right.", "quantities": [{"quantity": "the largest rise on the whole way from the reactants to the products, any desorption included, in eV", "methods_and_checks": ["Plane-wave PAW DFT on slabs in the DFT code, with no zero-point terms. A learned potential proposed the structures, r²SCAN+rVV10 converged them, and any other method is a single point on those. This sort of step missed our check against measurements. Against 6 measured barriers to the desorption of H₂ from Si, Ge and diamond, and of HCl and HBr from Ge, with zero-point terms added and the lowest of our mechanisms for each, r²SCAN+rVV10 was off by 0.33 eV on average (15% of their mean size), and too high in 4. On the same structures the error was 0.34 eV (15%) in HSE06-D3(BJ), 0.43 eV (19%) in rev-vdW-DF2, 0.49 eV (21%) in RPBE. Of 8 differences over 0.3 eV between those cases, r²SCAN+rVV10 had the right sign in 8, and was off by 0.63 eV (39%) on average. Most of the references rest on desorption peaks with an assumed prefactor, and are uncertain by about 15%. The largest misses, on diamond, are each for one mechanism. RPBE has no dispersion term, so can put a state that dispersion binds, as it does a large adsorbed molecule, far too high. The methods' agreement is therefore also counted without it."], "members": [{"member": "(001)-2×1 with rebonded SB steps, at two neighbouring rebonded atoms at a step's foot (Si–Br and Ge–H)", "note": "No saddle was found. Its own record lists a doubt.", "r²SCAN+rVV10": 2.68, "HSE06-D3(BJ)": 2.68, "rev-vdW-DF2": 2.33, "RPBE": 1.98}, {"member": "(001)-2×1, at the two atoms of one dimer (Si–Br and Ge–H)", "note": "No saddle was found. Its own record lists a doubt.", "r²SCAN+rVV10": 2.55, "HSE06-D3(BJ)": 2.54, "rev-vdW-DF2": 2.23, "RPBE": 1.87}, {"member": "(111)-2×2 with adatoms, at an adatom and the nearest rest atom (Si–Br and Ge–H)", "note": "Its own record lists a doubt.", "r²SCAN+rVV10": 2.27, "HSE06-D3(BJ)": 2.39, "rev-vdW-DF2": 1.97, "RPBE": 1.77}], "agreement": {"margin": 0.03, "all methods but RPBE": {"on_each_member's_sign": {"agree": 3, "disagree": 0}, "on_each_pair's_order": {"agree": 3, "disagree": 0}}, "all methods": {"on_each_member's_sign": {"agree": 3, "disagree": 0}, "on_each_pair's_order": {"agree": 3, "disagree": 0}}, "HSE06-D3(BJ) against r²SCAN+rVV10": {"on_each_member's_sign": {"agree": 3, "disagree": 0}, "on_each_pair's_order": {"agree": 3, "disagree": 0}, "mean_difference": 0.0367, "mean_absolute_difference_as_percent_of_the_mean_size": 1.7, "mean_absolute_difference_in_changes_between_members_as_percent_of_their_mean_size": 31.7}, "rev-vdW-DF2 against r²SCAN+rVV10": {"on_each_member's_sign": {"agree": 3, "disagree": 0}, "on_each_pair's_order": {"agree": 3, "disagree": 0}, "mean_difference": -0.323, "mean_absolute_difference_as_percent_of_the_mean_size": 12.9, "mean_absolute_difference_in_changes_between_members_as_percent_of_their_mean_size": 12.2}, "RPBE against r²SCAN+rVV10": {"on_each_member's_sign": {"agree": 3, "disagree": 0}, "on_each_pair's_order": {"agree": 3, "disagree": 0}, "mean_difference": -0.627, "mean_absolute_difference_as_percent_of_the_mean_size": 25.1, "mean_absolute_difference_in_changes_between_members_as_percent_of_their_mean_size": 48.8}}}, {"quantity": "the reaction energy, in eV", "methods_and_checks": ["Plane-wave PAW DFT on slabs in the DFT code, with no zero-point terms. A learned potential proposed the structures, r²SCAN+rVV10 converged them, and any other method is a single point on those. This sort of step missed our check against measurements. Against 6 measured barriers to the desorption of H₂ from Si, Ge and diamond, and of HCl and HBr from Ge, with zero-point terms added and the lowest of our mechanisms for each, r²SCAN+rVV10 was off by 0.33 eV on average (15% of their mean size), and too high in 4. On the same structures the error was 0.34 eV (15%) in HSE06-D3(BJ), 0.43 eV (19%) in rev-vdW-DF2, 0.49 eV (21%) in RPBE. Of 8 differences over 0.3 eV between those cases, r²SCAN+rVV10 had the right sign in 8, and was off by 0.63 eV (39%) on average. Most of the references rest on desorption peaks with an assumed prefactor, and are uncertain by about 15%. The largest misses, on diamond, are each for one mechanism. RPBE has no dispersion term, so can put a state that dispersion binds, as it does a large adsorbed molecule, far too high. The methods' agreement is therefore also counted without it."], "members": [{"member": "(001)-2×1 with rebonded SB steps, at two neighbouring rebonded atoms at a step's foot (Si–Br and Ge–H)", "note": "Its own record lists a doubt.", "r²SCAN+rVV10": 2.68, "HSE06-D3(BJ)": 2.68, "rev-vdW-DF2": 2.33, "RPBE": 1.98}, {"member": "(001)-2×1, at the two atoms of one dimer (Si–Br and Ge–H)", "note": "Its own record lists a doubt.", "r²SCAN+rVV10": 2.55, "HSE06-D3(BJ)": 2.54, "rev-vdW-DF2": 2.23, "RPBE": 1.87}, {"member": "(111)-2×2 with adatoms, at an adatom and the nearest rest atom (Si–Br and Ge–H)", "note": "Its own record lists a doubt.", "r²SCAN+rVV10": 2.27, "HSE06-D3(BJ)": 2.39, "rev-vdW-DF2": 1.97, "RPBE": 1.77}], "agreement": {"margin": 0.03, "all methods but RPBE": {"on_each_member's_sign": {"agree": 3, "disagree": 0}, "on_each_pair's_order": {"agree": 3, "disagree": 0}}, "all methods": {"on_each_member's_sign": {"agree": 3, "disagree": 0}, "on_each_pair's_order": {"agree": 3, "disagree": 0}}, "HSE06-D3(BJ) against r²SCAN+rVV10": {"on_each_member's_sign": {"agree": 3, "disagree": 0}, "on_each_pair's_order": {"agree": 3, "disagree": 0}, "mean_difference": 0.0367, "mean_absolute_difference_as_percent_of_the_mean_size": 1.7, "mean_absolute_difference_in_changes_between_members_as_percent_of_their_mean_size": 31.7}, "rev-vdW-DF2 against r²SCAN+rVV10": {"on_each_member's_sign": {"agree": 3, "disagree": 0}, "on_each_pair's_order": {"agree": 3, "disagree": 0}, "mean_difference": -0.323, "mean_absolute_difference_as_percent_of_the_mean_size": 12.9, "mean_absolute_difference_in_changes_between_members_as_percent_of_their_mean_size": 12.2}, "RPBE against r²SCAN+rVV10": {"on_each_member's_sign": {"agree": 3, "disagree": 0}, "on_each_pair's_order": {"agree": 3, "disagree": 0}, "mean_difference": -0.627, "mean_absolute_difference_as_percent_of_the_mean_size": 25.1, "mean_absolute_difference_in_changes_between_members_as_percent_of_their_mean_size": 48.8}}}]}